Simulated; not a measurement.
{"formula": "Cu3AsS4", "space_group": "I-42m", "property": "Seebeck coefficient against doping and temperature", "of": {"carriers": "electrons"}, "method": {"name": "Boltzmann equation at a constant relaxation time, on r²SCAN's bands with spin–orbit coupling", "program": "The DFT code and BoltzTraP2 26.3.1", "known_error": "In our tests on six undoped semimetals at 300 K, it had the wrong sign in four, and missed the measured coefficients by 9 to 177 μV/K. In later tests with the DFT code on ScAs and WSi₂, whose bands overlap by over 1 eV, it had the right signs, and missed their small coefficients by up to 7 μV/K. In our tests on 18 doped crystals with gaps under 1 eV in r²SCAN, it missed 76 measured coefficients by 24 μV/K in the median, and nine in ten by under 100."}, "notes": ["BoltzTraP2 interpolated the bands from 268 k-points that symmetry leaves distinct, and misses further points near the edges by about 1 meV.", "Each mass is that of one parabolic band with as many electrons and the same conductivity or Seebeck coefficient. Those are of the electrons alone, and count the undoped crystal's own among them.", "The values without an axis are for grains of all orientations side by side.", "While one sign of carrier conducts, the coefficient depends on how the relaxation time changes with energy, and not on its length. The second set of values has scattering in proportion to the density of states, which in doped crystals missed measurements by more, nearly always falling short, and sometimes had the wrong sign. Among undoped semimetals it had the measured sign in CoSi, NbP, NbAs, TaAs and ScAs, but on r²SCAN's bands not in Fe₂VAl.", "Doping only moves the Fermi level in the static crystal's bands, which is crude at 10²¹ per cm³. Phonon drag and polarons are left out, and whether the crystal can be so doped or so heated isn't calculated.", "The remaining notes are on the crystal's structure and ground state.", "r²SCAN puts Cu's and Ag's filled d levels too high, so such a compound's gap is typically 0.6 to 1.1 eV too narrow, and can close."], "caution": "Some of these results are doubtful; see the notes after them.", "structure": {"cell": {"a": 5.258, "c": 10.481}, "sites": [["Cu", "2a", 0, 0, 0], ["Cu", "4d", 0, 0.5, 0.25], ["As", "2b", 0, 0, 0.5], ["S", "8i", 0.2531, 0.2531, 0.1258]], "relaxed_in": "r²SCAN", "starting_structure": "a calculated one from the Materials Cloud three-dimensional crystals database, as copied in the data set Massive Atomic Diversity"}, "values": {"net_doping_per_cm3": [1e+18, 1e+19, 1e+20, 1e+21], "seebeck_coefficient_microvolt_per_K": {"300 K": [15, -21, -90, -30], "600 K": [36, 25, -59, -64], "900 K": [47, 42, 0, -88]}, "seebeck_coefficient_with_scattering_by_density_of_states_microvolt_per_K": {"300 K": [-79, -82, -46, 2], "600 K": [-56, -57, -57, 2], "900 K": [-36, -36, -40, -8]}, "seebeck_coefficient_by_axis_microvolt_per_K": {"a": {"300 K": [-3, -37, -94, -36], "600 K": [11, 0, -79, -72], "900 K": [17, 12, -30, -97]}, "c": {"300 K": [55, 17, -79, 7], "600 K": [95, 86, 0, -15], "900 K": [126, 123, 89, -30]}}, "conductivity_over_relaxation_time_1e18_per_ohm_m_s": {"300 K": [2.1, 2.2, 5.5, 29], "600 K": [6.5, 6.5, 7.3, 28], "900 K": [12, 12, 12, 27]}, "conductivity_over_relaxation_time_by_axis_1e18_per_ohm_m_s": {"a": {"300 K": [2.2, 2.3, 6.0, 38], "600 K": [6.8, 6.9, 8.2, 37], "900 K": [13, 13, 14, 35]}, "c": {"300 K": [2.0, 2.0, 4.3, 11], "600 K": [5.7, 5.6, 5.6, 11], "900 K": [10, 9.9, 9.1, 11]}}, "undoped_seebeck_coefficient_microvolt_per_K": {"300 K": 19, "600 K": 37, "900 K": 47}, "undoped_seebeck_coefficient_with_scattering_by_density_of_states_microvolt_per_K": {"300 K": -79, "600 K": -56, "900 K": -36}, "undoped_seebeck_coefficient_by_axis_microvolt_per_K": {"a": {"300 K": 1, "600 K": 12, "900 K": 17}, "c": {"300 K": 59, "600 K": 96, "900 K": 126}}, "undoped_conductivity_over_relaxation_time_1e18_per_ohm_m_s": {"300 K": 2.1, "600 K": 6.5, "900 K": 12}, "undoped_conductivity_over_relaxation_time_by_axis_1e18_per_ohm_m_s": {"a": {"300 K": 2.2, "600 K": 6.8, "900 K": 13}, "c": {"300 K": 2.0, "600 K": 5.7, "900 K": 10}}, "undoped_carriers_of_each_sign_per_cm3": {"300 K": 2.1e+19, "600 K": 7.4e+19, "900 K": 1.7e+20}, "fermi_level_above_the_conduction_band_bottom_eV": {"300 K": [0.02, 0.03, 0.1, 0.33], "600 K": [0.04, 0.05, 0.09, 0.31], "900 K": [0.06, 0.06, 0.09, 0.29]}, "conductivity_mass_in_electron_masses": {"300 K": [0.47, 0.48, 0.53, 0.96], "600 K": [0.59, 0.59, 0.62, 1.0], "900 K": [0.74, 0.75, 0.77, 1.1]}, "seebeck_mass_in_electron_masses": {"300 K": [0.7, 0.7, 0.75, 1.0], "600 K": [0.8, 0.8, 0.82, 1.1], "900 K": [0.92, 0.92, 0.94, 1.1]}, "highest_power_factor_over_relaxation_time_1e10_W_per_m_K2_s": {"300 K": 4.6, "600 K": 12, "900 K": 20}, "doping_at_that_power_factor_per_cm3": {"300 K": 1e+20, "600 K": 5e+20, "900 K": 1e+21}, "seebeck_coefficient_at_that_power_factor_microvolt_per_K": {"300 K": -81, "600 K": -80, "900 K": -88}, "overlap_of_these_bands_eV": 0.02}, "ground_state": {"method": "r²SCAN", "program": "dft", "energy_above_hull_meV_per_atom": 22, "magnetic_order": "none"}, "notes_on_the_results": {"notes": ["The undoped crystal's own electrons and holes change the coefficient by 10 μV/K or more up to 10¹⁹ per cm³ at 300 K, up to 10²⁰ at 600 K and up to 10²⁰ at 900 K, and the second set's often at heavier doping and lower temperature too. Those values, of which some even have their sign reversed, hang on the overlap, and on giving electrons and holes the same relaxation time. r²SCAN can close a real gap. HSE06 gives these bands a gap of 0.72 eV.", "The bands have an overlap of 0.02 eV, against a gap or overlap of under 0.05 eV without spin–orbit coupling. A narrow gap or an overlap can change much with the method, and these results with it.", "Within 0.3 eV of their bottom, the conduction bands have minima at the zone-boundary point k = (0.5, 0.5, 0) (2 valleys) and at Γ (one valley, 0.11 eV higher). Here k is in the reciprocal axes of the conventional cell. Valleys with a barrier of under 15 meV between them count as one.", "If the real crystal has a gap, even HSE06 may leave it too narrow or closed, since the structure was relaxed without one, which can move the bonds that set it.", "The undoped values hang on the overlap, and the coefficient above all on the assumption that electrons and holes have the same relaxation time. At 300, 600 and 900 K the two sets disagree even in its sign, so the bands alone don't settle it.", "The highest power factor is sought among the dopings of 10¹⁷ to 10²¹ per cm³ that give the coefficient the carriers' own sign, and leave the Fermi level within 0.5 eV of the overlap. At 900 K it is still rising at one of those limits. At 300, 600 and 900 K its coefficient is under 100 μV/K in size, so the carriers' own conduction of heat would leave a poor thermoelectric."]}, "run_times": {"this_property": ["r²SCAN+SOC single point with band energies, 4 runs (8 atoms, 400 k-points): from 34 s (bands at 3 k-points) to 2.2 min (bands at 155 k-points) on 16 vCPUs (AMD EPYC), summing to 4.5 min.", "BoltzTraP2, band interpolation and Boltzmann transport (8 atoms, 12 bands, 268 irreducible k-points): 13 s on 4 vCPUs (Intel Xeon).", "BoltzTraP2, band interpolation and search for valleys (8 atoms, 12 bands, 268 irreducible k-points): 14 s on 4 vCPUs (Intel Xeon).", "Together these used 73 vCPU-minutes."]}}